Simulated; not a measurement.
{"formula": "YMgAgCd", "space_group": "F-43m", "property": "relaxed structure and formation energy", "method": {"name": "r²SCAN", "program": "dft", "known_error": "On alloys and other crystals with few anions or none in our tests, it missed measured formation enthalpies by 0.05 eV per atom and volumes by 1.5% on average. Its competing phases and elements may have used any of our builds. Put on one zero, their energies agreed within 0.13 meV per atom in nine of ten, but about one magnetic run in fifty ended in another state."}, "notes": ["A learned potential took the relaxation's first steps, and DFT finished it. No distortion of lower symmetry was looked for, except any that an order of spins or orbitals brings, so the crystal may be unstable against one.", "The hull is built from a list of measured and predicted phases of these elements, in the same method. Most of those were relaxed by a learned potential and then loosely by DFT, which in a few left the potential's cell as it was.", "In our tests the cohesive energies of 22 transition metals missed by 0.4 eV per atom on average, and a compound carries its elements' errors in proportion.", "The states at the Fermi level are averaged over about 0.1 eV.", "The formation energy is relative to hcp Y (ferromagnetic in r²SCAN, unlike the real metal; the moments lower that metal by about 40 meV per Y atom), hcp Mg, fcc Ag and hcp Cd.", "Our list of phases has no other structure of this formula, so none was compared."], "values": {"formation_energy_eV_per_atom": -0.324, "energy_above_hull_meV_per_atom": 0, "cohesive_energy_eV_per_atom": 2.77, "band_gap_eV": 0.0, "states_at_fermi_level_per_eV_per_atom": 0.46, "unenhanced_sommerfeld_coefficient_mJ_per_K2_per_mol_of_atoms": 1.08, "density_g_per_cm3": 6.3, "volume_Å3_per_atom": 21.98, "magnetic_order": "none", "dimensions_of_bonding": 3, "is_polar": false, "nearest_neighbours_Å": {"Mg–Ag": 3.06, "Mg–Cd": 3.06, "Y–Ag": 3.06}, "neighbours": {"Y": "4 Ag at 3.06 Å, 4 Cd at 3.06 Å and 6 Mg at 3.53 Å", "Mg": "4 Ag at 3.06 Å, 4 Cd at 3.06 Å and 6 Y at 3.53 Å", "Ag": "4 Mg at 3.06 Å, 4 Y at 3.06 Å and 6 Cd at 3.53 Å", "Cd": "4 Mg at 3.06 Å, 4 Y at 3.06 Å and 6 Ag at 3.53 Å"}, "lowest_mixture_of_other_formulas": [{"formula": "YMgAg2", "space_group": "Fm-3m", "share_of_atoms": 0.5, "formation_energy_eV_per_atom": -0.294, "structure_is_from": "the Materials Project"}, {"formula": "YMgCd2", "space_group": "Fm-3m", "share_of_atoms": 0.5, "formation_energy_eV_per_atom": -0.352, "structure_is_from": "the Materials Project"}], "energy_above_that_mixture_meV_per_atom": -2}, "structure": {"cell": {"a": 7.058}, "sites": [["Y", "4a", 0, 0, 0], ["Mg", "4b", 0.5, 0.5, 0.5], ["Ag", "4c", 0.25, 0.25, 0.25], ["Cd", "4d", 0.75, 0.75, 0.75]], "relaxed_in": "r²SCAN", "before_relaxation": {"source": "a calculated one from the Alexandria database", "space_group": "F-43m", "cell": {"a": 7.099}, "sites": [["Y", "4a", 0, 0, 0], ["Mg", "4b", 0.5, 0.5, 0.5], ["Ag", "4c", 0.25, 0.25, 0.25], ["Cd", "4d", 0.75, 0.75, 0.75]]}}, "notes_on_the_results": {"notes": ["The relaxed crystal is itself among the listed phases, one from OQMD.", "No lower state came from starting with parallel or opposed spins."]}, "run_times": {"relaxation_and_ground_state": ["The learned potential PET-MAD, first guess at the structure, which DFT may not use (4 atoms): 11 s on 4 vCPUs (AMD EPYC).", "r²SCAN single point, 9 runs: from 6 s (4 atoms, 7×7×7 k-mesh, light settings) to 32 s (8 atoms, 216 k-points, spin-polarised, light settings) on 4 vCPUs (Intel Xeon), summing to 2.1 min.", "r²SCAN relaxation, 2 runs (4 atoms): 13 s (432 k-points, 3 steps) and 24 s (13×13×13 k-mesh, 4 steps) on 4 vCPUs (Intel Xeon).", "r²SCAN single point with band energies (4 atoms, 8×8×8 k-mesh, bands at 96 k-points): 13 s on 4 vCPUs (Intel Xeon).", "Together these used 12 vCPU-minutes."]}}